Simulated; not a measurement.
{"formula": "Ba8RhAg6", "space_group": "R-3", "property": "electric field gradients and quadrupole couplings", "method": {"name": "r²SCAN", "program": "dft", "known_error": "In our tests on 74 crystals, 83 quadrupole couplings of various elements lay typically 10% from the measured ones, and within 25% four times in five, though small ones can be far off."}, "notes": ["The gradients are for atoms at rest. Vzz is the tensor's principal value of largest size. A coupling is the size of eQVzz/h, for the isotope's tabulated quadrupole moment Q (Stone, IAEA, INDC(NDS)-0833, 2021). A site's number counts its element's sites in the structure's order."], "caution": "Some of these results are doubtful; see the notes after them.", "values": {"sites": {"Ba1": {"Vzz_1e21_V_per_m2": 3.35, "asymmetry": 0.0, "Vzz_axis": "along c", "isotope": "137Ba", "quadrupole_coupling_size_MHz": 19.1, "highest_NQR_line_MHz": 9.55}, "Ba2": {"Vzz_1e21_V_per_m2": -5.24, "asymmetry": 0.74, "Vzz_axis": "at 42° to its shortest bond (to Rh)", "isotope": "137Ba", "quadrupole_coupling_size_MHz": 29.9, "highest_NQR_line_MHz": 16.3}, "Rh": {"Vzz_1e21_V_per_m2": 1.6, "asymmetry": 0.0}, "Ag": {"Vzz_1e21_V_per_m2": -5.26, "asymmetry": 0.43}}}, "structure": {"cell": {"a": 10.398, "c": 18.936}, "sites": [["Ba", "6c", 0, 0, 0.3413], ["Ba", "18f", 0.0178, 0.248, 0.0932], ["Rh", "3a", 0, 0, 0], ["Ag", "18f", 0.0087, 0.4157, 0.9392]], "relaxed_in": "r²SCAN", "starting_structure": "a calculated one from the Alexandria database"}, "ground_state": {"method": "r²SCAN", "program": "dft", "energy_above_hull_meV_per_atom": 55, "magnetic_order": "none"}, "notes_on_the_results": {"notes": ["At Rh and Ag, a coarser mesh of k-points may change the gradient by up to a quarter, or by 0.04 × 10²¹ V/m² where it is small."]}, "run_times": {"this_property": ["r²SCAN single point with electric field gradients, 2 runs (15 atoms): 20 s (162 k-points) and 24 s (400 k-points) on 16 vCPUs."]}}